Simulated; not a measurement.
{"series": "Permittivity and gap: rock-salt SrO with 4 M for Sr in 16 formula units, with its cations in a quasi-random order, stress-free", "what_changes": "M", "about": "These values are gathered from the members' own records, and the series may have further members that aren't given here. A pair of members is compared in the methods that have both. The methods disagree on it if two put it in opposite orders, each by more than any stated margin, and it's otherwise too close to tell if one is within that margin. Signs are counted likewise. A percentage is null where the mean size is within the margin. Agreement between methods doesn't show that they're right.", "quantities": [{"quantity": "1000 over the mean static permittivity", "methods_and_checks": ["DFT in VASP at 0 K, in small ordered cells, from structures that the learned potential PET-MAD proposed. Each functional has its own relaxations. Of the checks against measurements that bear on such cells, r²SCAN+rVV10 passed 2 and missed 1, as the members' records say. It missed the check of changes with doping and alloying. A doped cell is one arrangement in one shape of cell, either of which can decide the sign of a change."], "members": [{"member": "Ba", "note": "As the cell repeats, its added Ba atoms form endless rows of sites under 4 Å apart.", "r²SCAN+rVV10": 40.8, "PBEsol": 32.4, "LDA": 33.6}, {"member": "Be", "note": "As the cell repeats, its added Be atoms form endless rows of sites under 4 Å apart. By formal charges, its ions' shifts give a polarisation in µC/cm² of 15.1 in r²SCAN+rVV10, 14.9 in PBEsol and 15.3 in the LDA. Its own record lists a doubt.", "r²SCAN+rVV10": 84.8, "PBEsol": 78.1, "LDA": 82.7}, {"member": "Mg", "note": "As the cell repeats, its added Mg atoms form endless rows of sites under 4 Å apart. By formal charges, its ions' shifts give a polarisation in µC/cm² of 14 in r²SCAN+rVV10, 13.8 in PBEsol and 13.5 in the LDA.", "r²SCAN+rVV10": 51.5, "PBEsol": 41.6, "LDA": 43.8}], "agreement": {"margin": 0.7, "all methods": {"on_each_member's_sign": {"agree": 3, "disagree": 0}, "on_each_pair's_order": {"agree": 3, "disagree": 0}}, "PBEsol against r²SCAN+rVV10": {"on_each_member's_sign": {"agree": 3, "disagree": 0}, "on_each_pair's_order": {"agree": 3, "disagree": 0}, "mean_difference": -8.33, "mean_absolute_difference_as_percent_of_the_mean_size": 14.1, "mean_absolute_difference_in_changes_between_members_as_percent_of_their_mean_size": 7.3}, "LDA against r²SCAN+rVV10": {"on_each_member's_sign": {"agree": 3, "disagree": 0}, "on_each_pair's_order": {"agree": 3, "disagree": 0}, "mean_difference": -5.67, "mean_absolute_difference_as_percent_of_the_mean_size": 9.6, "mean_absolute_difference_in_changes_between_members_as_percent_of_their_mean_size": 12.7}}}, {"quantity": "the permittivity between fields of ±1 MV/cm along the most polarisable axis", "methods_and_checks": ["DFT in VASP at 0 K, in small ordered cells, from structures that the learned potential PET-MAD proposed. Each functional has its own relaxations. For such cells it has no check against measurements. A doped cell is one arrangement in one shape of cell, either of which can decide the sign of a change."], "members": [{"member": "Ba", "note": "As the cell repeats, its added Ba atoms form endless rows of sites under 4 Å apart.", "r²SCAN+rVV10": 25.3, "PBEsol": 32.4, "LDA": 31.7}, {"member": "Be", "note": "As the cell repeats, its added Be atoms form endless rows of sites under 4 Å apart. Its own record lists a doubt.", "r²SCAN+rVV10": 12.5, "PBEsol": 13.8, "LDA": 12.9}, {"member": "Mg", "note": "As the cell repeats, its added Mg atoms form endless rows of sites under 4 Å apart.", "r²SCAN+rVV10": 23.9, "PBEsol": 32.0, "LDA": 28.0}], "agreement": {"margin": 0.8, "all methods": {"on_each_member's_sign": {"agree": 3, "disagree": 0}, "on_each_pair's_order": {"agree": 2, "disagree": 0, "too_close_to_tell": 1}}, "PBEsol against r²SCAN+rVV10": {"on_each_member's_sign": {"agree": 3, "disagree": 0}, "on_each_pair's_order": {"agree": 2, "disagree": 0, "too_close_to_tell": 1}, "mean_difference": 5.5, "mean_absolute_difference_as_percent_of_the_mean_size": 26.7, "mean_absolute_difference_in_changes_between_members_as_percent_of_their_mean_size": 53.1}, "LDA against r²SCAN+rVV10": {"on_each_member's_sign": {"agree": 3, "disagree": 0}, "on_each_pair's_order": {"agree": 3, "disagree": 0}, "mean_difference": 3.63, "mean_absolute_difference_as_percent_of_the_mean_size": 17.7, "mean_absolute_difference_in_changes_between_members_as_percent_of_their_mean_size": 46.9}}}, {"quantity": "the gap, in eV", "methods_and_checks": ["DFT in VASP at 0 K, in small ordered cells, from structures that the learned potential PET-MAD proposed. Each functional has its own relaxations, but for the hybrids and any G₀W₀, which are on the r²SCAN+rVV10 structures. Of the checks against measurements that bear on such cells, HSE06 passed 1 and missed none, as the members' records say. A doped cell is one arrangement in one shape of cell, either of which can decide the sign of a change."], "members": [{"member": "Ba", "note": "As the cell repeats, its added Ba atoms form endless rows of sites under 4 Å apart.", "r²SCAN+rVV10": 2.89, "PBEsol": 2.38, "LDA": 2.22, "HSE06": 3.97, "dielectric-dependent hybrid": 4.7}, {"member": "Be", "note": "As the cell repeats, its added Be atoms form endless rows of sites under 4 Å apart. Its own record lists a doubt.", "r²SCAN+rVV10": 3.9, "PBEsol": 3.39, "LDA": 3.48, "HSE06": 4.96, "dielectric-dependent hybrid": 5.99}, {"member": "Mg", "note": "As the cell repeats, its added Mg atoms form endless rows of sites under 4 Å apart.", "r²SCAN+rVV10": 3.89, "PBEsol": 3.24, "LDA": 3.4, "HSE06": 4.83, "dielectric-dependent hybrid": 5.65}], "agreement": {"margin": 0.02, "all methods": {"on_each_member's_sign": {"agree": 3, "disagree": 0}, "on_each_pair's_order": {"agree": 2, "disagree": 0, "too_close_to_tell": 1}}, "PBEsol against r²SCAN+rVV10": {"on_each_member's_sign": {"agree": 3, "disagree": 0}, "on_each_pair's_order": {"agree": 2, "disagree": 0, "too_close_to_tell": 1}, "mean_difference": -0.557, "mean_absolute_difference_as_percent_of_the_mean_size": 15.6, "mean_absolute_difference_in_changes_between_members_as_percent_of_their_mean_size": 13.9}, "LDA against r²SCAN+rVV10": {"on_each_member's_sign": {"agree": 3, "disagree": 0}, "on_each_pair's_order": {"agree": 2, "disagree": 0, "too_close_to_tell": 1}, "mean_difference": -0.527, "mean_absolute_difference_as_percent_of_the_mean_size": 14.8, "mean_absolute_difference_in_changes_between_members_as_percent_of_their_mean_size": 24.8}, "HSE06 against r²SCAN+rVV10": {"on_each_member's_sign": {"agree": 3, "disagree": 0}, "on_each_pair's_order": {"agree": 2, "disagree": 0, "too_close_to_tell": 1}, "mean_difference": 1.03, "mean_absolute_difference_as_percent_of_the_mean_size": 28.8, "mean_absolute_difference_in_changes_between_members_as_percent_of_their_mean_size": 13.9}, "dielectric-dependent hybrid against r²SCAN+rVV10": {"on_each_member's_sign": {"agree": 3, "disagree": 0}, "on_each_pair's_order": {"agree": 2, "disagree": 0, "too_close_to_tell": 1}, "mean_difference": 1.89, "mean_absolute_difference_as_percent_of_the_mean_size": 53.0, "mean_absolute_difference_in_changes_between_members_as_percent_of_their_mean_size": 32.7}}}]}